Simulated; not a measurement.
{"formula": "AgAu2Sn3", "space_group": "Pnma", "property": "Bader charges", "method": {"name": "r²SCAN, with Bader's analysis of the density", "program": "our DFT code", "known_error": "In our tests on over 100 crystals, our DFT code's and VASP's mean charges of an element differed by 0.01 e in the median, and by about 0.3 e at most, in perchlorates, where our DFT code's match a calculation with all the electrons."}, "notes": ["Sites are numbered by element in the order of the structure's list, and are given only where an element's atoms differ by 0.05 e or more.", "A Bader charge is not an oxidation state: in a salt it's usually smaller, and in an alloy it also counts how the atoms share the space.", "Our own script averages the atoms' charges, and gives any maximum of the density on a bond between two like atoms of a non-metal or metalloid to those atoms.", "Electrons between the atoms, as in an electride, count as an atom's unless the density has a maximum there.", "The values leave out spin–orbit coupling."], "caution": "The crystal's structure or ground state is in some doubt; see the notes after the results.", "structure": {"cell": {"a": 15.669, "b": 4.414, "c": 7.788}, "sites": [["Ag", "4c", 0.1032, 0.25, 0.0778], ["Au", "4c", 0.2959, 0.25, 0.0578], ["Au", "4c", 0.4902, 0.25, 0.7382], ["Sn", "4c", 0.0905, 0.25, 0.4605], ["Sn", "4c", 0.287, 0.25, 0.7029], ["Sn", "4c", 0.4037, 0.25, 0.3419]], "relaxed_in": "r²SCAN", "starting_structure": "a calculated one from the Alexandria database"}, "values": {"mean_charges_e": {"Ag": -0.11, "Au": -0.8, "Sn": 0.57}, "charges_of_unlike_sites_e": {"Au1": -0.85, "Au2": -0.75}, "mean_basin_volumes_Å3": {"Ag": 18.8, "Au": 24.5, "Sn": 22.3}}, "ground_state": {"method": "r²SCAN", "program": "our DFT code", "energy_above_hull_meV_per_atom": 59, "magnetic_order": "none"}, "notes_on_the_results": {"notes": ["The remaining notes are on the crystal's structure and ground state.", "The crystal's relaxation moved far from the starting structure."]}, "run_times": {"this_property": ["Our DFT code, r²SCAN single point with Bader charges (24 atoms, 180 k-points): 41 s on 16 vCPUs (Intel Xeon)."]}}